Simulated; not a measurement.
{"formula": "HfZrO4", "space_group": "I4_1md", "property": "infrared spectrum", "method": {"name": "r²SCAN, from the harmonic vibrations at Γ and the Born charges", "program": "dft", "known_error": "In our tests of r²SCAN on 200 measured infrared and Raman lines of 41 crystals, half of the frequencies were within 1.6% and nine in ten within 7%, soft ones worst, but no intensity was compared with a measurement."}, "notes": ["By symmetry, the optical modes are 11B1 + 5B2, seen in Raman spectra alone; 10A1 + 19E, seen in both Raman and infrared spectra; and 5A2, seen in neither.", "Only a few kinds of bond are examined in naming a mode's motion, so it may also stretch others.", "The lines are at their harmonic, transverse frequencies. Stability away from Γ wasn't calculated. Intensities are areas, averaged over directions and for a mole of the formula as it's written. A relative one has the largest as 100, and is null where symmetry forbids the line. Brackets give the direction of the field that is absorbed. Only the main shares of the kinetic energy are given.", "The values leave out spin–orbit coupling.", "The remaining notes are on the crystal's structure and ground state.", "The gap in r²SCAN is typically 20 to 30% too narrow, by our tests."], "values": {"infrared_active_lines": 29, "strongest_line_cm-1": 448, "its_intensity_km_per_mol": 2113, "total_intensity_km_per_mol": 6939, "highest_polar_longitudinal_frequency_cm-1": 735, "lines": [{"frequency_cm-1": 76, "symmetry": "E (⊥ c)", "relative_intensity": 49, "raman_active": true, "kinetic_energy": "O 66%, Hf 32%", "motion": "stretches Hf–O"}, {"frequency_cm-1": 82, "symmetry": "E (⊥ c)", "relative_intensity": 7, "raman_active": true, "kinetic_energy": "Hf 65%, O 23%"}, {"frequency_cm-1": 95, "symmetry": "A2", "relative_intensity": null, "raman_active": false, "kinetic_energy": "Hf 72%, Zr 25%"}, {"frequency_cm-1": 95, "symmetry": "B2", "relative_intensity": null, "raman_active": true, "kinetic_energy": "Hf 77%, Zr 20%"}, {"frequency_cm-1": 98, "symmetry": "E (⊥ c)", "relative_intensity": 17, "raman_active": true, "kinetic_energy": "Hf 67%, O 18%, Zr 16%"}, {"frequency_cm-1": 125, "symmetry": "E (⊥ c)", "relative_intensity": 4, "raman_active": true, "kinetic_energy": "Zr 73%, Hf 22%"}, {"frequency_cm-1": 126, "symmetry": "B1", "relative_intensity": null, "raman_active": true, "kinetic_energy": "Hf 76%, Zr 22%"}, {"frequency_cm-1": 130, "symmetry": "A1 (∥ c)", "relative_intensity": 0, "raman_active": true, "kinetic_energy": "Hf 64%, Zr 34%"}, {"frequency_cm-1": 142, "symmetry": "E (⊥ c)", "relative_intensity": 0, "raman_active": true, "kinetic_energy": "Zr 77%, Hf 16%"}, {"frequency_cm-1": 159, "symmetry": "A1 (∥ c)", "relative_intensity": 0, "raman_active": true, "kinetic_energy": "Hf 55%, Zr 42%"}, {"frequency_cm-1": 170, "symmetry": "B2", "relative_intensity": null, "raman_active": true, "kinetic_energy": "Zr 77%, Hf 22%"}, {"frequency_cm-1": 174, "symmetry": "E (⊥ c)", "relative_intensity": 0, "raman_active": true, "kinetic_energy": "O 100%", "motion": "stretches Hf–O and Zr–O"}, {"frequency_cm-1": 176, "symmetry": "B1", "relative_intensity": null, "raman_active": true, "kinetic_energy": "Hf 58%, O 36%"}, {"frequency_cm-1": 193, "symmetry": "A2", "relative_intensity": null, "raman_active": false, "kinetic_energy": "O 53%, Zr 38%"}, {"frequency_cm-1": 230, "symmetry": "B1", "relative_intensity": null, "raman_active": true, "kinetic_energy": "Zr 40%, O 35%, Hf 25%"}, {"frequency_cm-1": 233, "symmetry": "E (⊥ c)", "relative_intensity": 0, "raman_active": true, "kinetic_energy": "Zr 51%, Hf 24%, O 24%"}, {"frequency_cm-1": 237, "symmetry": "A1 (∥ c)", "relative_intensity": 0, "raman_active": true, "kinetic_energy": "Zr 62%, O 24%"}, {"frequency_cm-1": 272, "symmetry": "E (⊥ c)", "relative_intensity": 0, "raman_active": true, "kinetic_energy": "O 79%"}, {"frequency_cm-1": 276, "symmetry": "B1", "relative_intensity": null, "raman_active": true, "kinetic_energy": "Zr 70%, Hf 16%", "motion": "stretches Zr–O"}, {"frequency_cm-1": 307, "symmetry": "A1 (∥ c)", "relative_intensity": 0, "raman_active": true, "kinetic_energy": "O 100%", "motion": "stretches Hf–O and Zr–O"}, {"frequency_cm-1": 323, "symmetry": "B2", "relative_intensity": null, "raman_active": true, "kinetic_energy": "O 100%"}, {"frequency_cm-1": 323, "symmetry": "E (⊥ c)", "relative_intensity": 0, "raman_active": true, "kinetic_energy": "O 100%"}, {"frequency_cm-1": 323, "symmetry": "A2", "relative_intensity": null, "raman_active": false, "kinetic_energy": "O 100%"}, {"frequency_cm-1": 324, "symmetry": "A1 (∥ c)", "relative_intensity": 76, "raman_active": true, "kinetic_energy": "O 81%", "motion": "stretches Zr–O"}, {"frequency_cm-1": 342, "symmetry": "B1", "relative_intensity": null, "raman_active": true, "kinetic_energy": "O 87%"}, {"frequency_cm-1": 342, "symmetry": "E (⊥ c)", "relative_intensity": 0, "raman_active": true, "kinetic_energy": "O 86%"}, {"frequency_cm-1": 345, "symmetry": "A1 (∥ c)", "relative_intensity": 9, "raman_active": true, "kinetic_energy": "O 82%", "motion": "stretches Hf–O"}, {"frequency_cm-1": 407, "symmetry": "A2", "relative_intensity": null, "raman_active": false, "kinetic_energy": "O 47%, Zr 35%, Hf 18%"}, {"frequency_cm-1": 409, "symmetry": "B1", "relative_intensity": null, "raman_active": true, "kinetic_energy": "O 46%, Zr 41%"}, {"frequency_cm-1": 444, "symmetry": "E (⊥ c)", "relative_intensity": 0, "raman_active": true, "kinetic_energy": "O 99%"}, {"frequency_cm-1": 448, "symmetry": "E (⊥ c)", "relative_intensity": 100, "raman_active": true, "kinetic_energy": "O 94%", "motion": "stretches Zr–O"}, {"frequency_cm-1": 454, "symmetry": "B1", "relative_intensity": null, "raman_active": true, "kinetic_energy": "O 99%", "motion": "stretches Zr–O and Hf–O"}, {"frequency_cm-1": 454, "symmetry": "A1 (∥ c)", "relative_intensity": 0, "raman_active": true, "kinetic_energy": "O 100%", "motion": "stretches Zr–O and Hf–O"}, {"frequency_cm-1": 458, "symmetry": "E (⊥ c)", "relative_intensity": 65, "raman_active": true, "kinetic_energy": "O 96%", "motion": "stretches Hf–O"}, {"frequency_cm-1": 524, "symmetry": "A1 (∥ c)", "relative_intensity": 0, "raman_active": true, "kinetic_energy": "O 91%"}, {"frequency_cm-1": 525, "symmetry": "E (⊥ c)", "relative_intensity": 0, "raman_active": true, "kinetic_energy": "O 91%"}, {"frequency_cm-1": 526, "symmetry": "B1", "relative_intensity": null, "raman_active": true, "kinetic_energy": "O 89%"}, {"frequency_cm-1": 552, "symmetry": "B2", "relative_intensity": null, "raman_active": true, "kinetic_energy": "O 100%", "motion": "stretches Zr–O and Hf–O"}, {"frequency_cm-1": 553, "symmetry": "A1 (∥ c)", "relative_intensity": 0, "raman_active": true, "kinetic_energy": "O 99%", "motion": "stretches Hf–O and Zr–O"}, {"frequency_cm-1": 575, "symmetry": "E (⊥ c)", "relative_intensity": 0, "raman_active": true, "kinetic_energy": "O 97%", "motion": "stretches Zr–O and Hf–O"}, {"frequency_cm-1": 576, "symmetry": "B2", "relative_intensity": null, "raman_active": true, "kinetic_energy": "O 97%", "motion": "stretches Hf–O and Zr–O"}, {"frequency_cm-1": 576, "symmetry": "A2", "relative_intensity": null, "raman_active": false, "kinetic_energy": "O 97%", "motion": "stretches Zr–O and Hf–O"}, {"frequency_cm-1": 595, "symmetry": "E (⊥ c)", "relative_intensity": 0, "raman_active": true, "kinetic_energy": "O 99%", "motion": "stretches Hf–O and Zr–O"}, {"frequency_cm-1": 600, "symmetry": "B1", "relative_intensity": null, "raman_active": true, "kinetic_energy": "O 93%", "motion": "stretches Hf–O and Zr–O"}, {"frequency_cm-1": 654, "symmetry": "B1", "relative_intensity": null, "raman_active": true, "kinetic_energy": "O 100%", "motion": "stretches Zr–O and Hf–O"}, {"frequency_cm-1": 661, "symmetry": "E (⊥ c)", "relative_intensity": 0, "raman_active": true, "kinetic_energy": "O 99%", "motion": "stretches Hf–O and Zr–O"}, {"frequency_cm-1": 686, "symmetry": "A1 (∥ c)", "relative_intensity": 0, "raman_active": true, "kinetic_energy": "O 99%", "motion": "stretches Hf–O and Zr–O"}, {"frequency_cm-1": 686, "symmetry": "E (⊥ c)", "relative_intensity": 0, "raman_active": true, "kinetic_energy": "O 99%", "motion": "stretches Zr–O and Hf–O"}, {"frequency_cm-1": 687, "symmetry": "B1", "relative_intensity": null, "raman_active": true, "kinetic_energy": "O 99%", "motion": "stretches Hf–O and Zr–O"}, {"frequency_cm-1": 724, "symmetry": "E (⊥ c)", "relative_intensity": 0, "raman_active": true, "kinetic_energy": "O 100%", "motion": "stretches Hf–O"}]}, "structure": {"cell": {"a": 7.178, "c": 10.43}, "sites": [["Hf", "8b", 0, 0.2502, 0], ["Zr", "8b", 0, 0.2498, 0.499], ["O", "4a", 0, 0, 0.0969], ["O", "4a", 0, 0, 0.3484], ["O", "4a", 0, 0, 0.5986], ["O", "4a", 0, 0, 0.8471], ["O", "16c", 0.2482, 0.2511, 0.1512]], "relaxed_in": "r²SCAN", "starting_structure": "a calculated one from the Materials Project"}, "ground_state": {"method": "r²SCAN", "program": "dft", "energy_above_hull_meV_per_atom": 37, "magnetic_order": "none"}, "notes_on_the_results": {"notes": ["The Born charges, as means over directions and each element's atoms, are 5.31 for Hf, 5.39 for Zr and −2.68 for O. A line's dipole needn't follow from the mean Born charges, since their principal values run from −3.67 to −2.05 for O.", "The remaining notes are on the crystal's structure and ground state.", "The crystal's relaxation began in space group Cm with 24 atoms in the primitive cell, and ended within 0.03 Å of the higher symmetry of space group I4_1md."]}, "run_times": {"this_property": ["r²SCAN DFPT Γ-point phonons, permittivity and Born charges with their ground state (24 atoms, 48 k-points, 96-point k-mesh for the field's response in a reduced basis): 49 min on 16 vCPUs (AMD EPYC)."]}}